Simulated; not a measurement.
{"formula": "NdDyS3", "space_group": "Pnma", "property": "effective masses", "method": {"name": "r²SCAN without spin–orbit coupling or phonons, as the bare bands' conductivity masses, averaged over each edge's carriers at 300 K", "program": "Our DFT code and BoltzTraP2 26.3.1", "known_error": "We have no test with 4f electrons in the core, and in our tests against HSE06 with spin–orbit coupling, r²SCAN's mean masses were 8% off for the electrons of 12 semiconductors and 13% off for the holes of nine, which were mostly too light."}, "notes": ["A carrier's mass is the harmonic mean over directions.", "The distance to the next band is the least at one k-point, among the states within 0.1 eV of the edge.", "Real 4f levels, which are left out, can lie within the gap, and then take the place of a band edge.", "The remaining notes are on the crystal's structure and ground state.", "Nd and Dy are calculated as trivalent, with their 4f electrons held in the core, so those moments and levels are left out. Their PAW files are pslibrary's, regenerated with an added f projector that was set by agreement with VASP."], "values": {"electron_mass_mₑ": 0.4, "electron_masses_by_direction_mₑ": {"along b": 0.38, "along c": 0.39, "along a": 0.43}, "electron_density_of_states_mass_mₑ": 0.39, "effective_density_of_conduction_states_at_300_K_per_cm3": 6.1e+18, "conduction_bottom_at": "Γ", "distance_to_the_next_conduction_band_eV": 0.62, "hole_mass_mₑ": 0.96, "hole_masses_by_direction_mₑ": {"along a": 0.79, "along b": 1.0, "along c": 1.1}, "hole_density_of_states_mass_mₑ": 1.8, "effective_density_of_valence_states_at_300_K_per_cm3": 6e+19, "valence_top_at": "Γ", "distance_to_the_next_valence_band_eV": 0.0}, "structure": {"cell": {"a": 7.4, "b": 3.987, "c": 15.384}, "sites": [["Nd", "4c", 0.1432, 0.25, 0.2012], ["Dy", "4c", 0.2688, 0.25, 0.9567], ["S", "4c", 0.0118, 0.25, 0.395], ["S", "4c", 0.1496, 0.25, 0.7845], ["S", "4c", 0.3744, 0.25, 0.5622]], "relaxed_in": "r²SCAN", "starting_structure": "a calculated one from the Alexandria database"}, "ground_state": {"method": "r²SCAN", "program": "our DFT code", "energy_above_hull_meV_per_atom": 0, "magnetic_order_without_4f_moments": "none"}, "notes_on_the_results": {"notes": ["The remaining notes are on the crystal's structure and ground state.", "At its size, the gap in r²SCAN is typically 20 to 40% too narrow, by our tests, and can be under half the real one."]}, "run_times": {"this_property": ["Our DFT code, r²SCAN single point with band energies, 6 runs (20 atoms, 24 k-points): from 11 s (bands at 32 k-points) to 49 s (bands at 320 k-points) on 16 vCPUs (Intel Xeon), summing to 3.0 min.", "BoltzTraP2, band interpolation and Boltzmann transport (20 atoms, 7 bands, 603 irreducible k-points): 9 s on 4 vCPUs (AMD EPYC).", "Together these used 48 vCPU-minutes."]}}